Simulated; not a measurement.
{"series": "The resistance of grain boundaries in TaC (rock salt): symmetric tilt about [001]", "what_changes": "the tilt angle, which is 0° on (100). A member keeps its usual name, which may be another description of the same boundary.", "about": "These values are gathered from the members' own records, and the series may have further members that aren't given here. A pair of members is compared in the methods that have both. The methods disagree on it if two put it in opposite orders, each by more than any stated margin, and it's otherwise too close to tell if one is within that margin. Signs are counted likewise. A percentage is null where the mean size is within the margin. Agreement between methods doesn't show that they're right.", "quantities": [{"quantity": "the specific resistance at 300 K, in fΩ m²", "methods_and_checks": ["Landauer transmission from plane-wave DFT, in r²SCAN, PBEsol, LAK (the meta-GGA of Lebeda, Aschebrock and Kümmel) and PBEsol+SOC (with spin–orbit coupling), across one flat, ordered boundary that r²SCAN relaxed from potentials' proposals. The resistance leaves out the perfect crystals' ballistic one. We found no usable measurement of the resistance of a boundary or fault in such a compound. On elemental metals' clean boundaries this method missed its lab check, as in earlier studies, since real polycrystals resisted up to several times as much."], "members": [{"member": "Σ17 (410)[001] symmetric tilt boundary, at 28.1°", "note": "In the transmission's longer slab r²SCAN leaves a force of 0.38 eV/Å on a relaxed atom.", "r²SCAN": 3.99, "PBEsol": 3.8, "LAK": 4.04, "PBEsol+SOC": 3.98}, {"member": "Σ5 (310)[001] symmetric tilt boundary, at 36.9°", "note": "In the transmission's longer slab r²SCAN leaves a force of 0.34 eV/Å on a relaxed atom.", "r²SCAN": 3.62, "PBEsol": 3.41, "LAK": 3.67, "PBEsol+SOC": 3.58}, {"member": "Σ5 (210)[001] symmetric tilt boundary, at 53.1°", "note": "In the transmission's longer slab r²SCAN leaves a force of 0.32 eV/Å on a relaxed atom.", "r²SCAN": 2.25, "PBEsol": 2.2, "LAK": 2.32, "PBEsol+SOC": 2.29}, {"member": "Σ13 (320)[001] symmetric tilt boundary, at 67.4°", "note": "In the transmission's longer slab r²SCAN leaves a force of 0.39 eV/Å on a relaxed atom.", "r²SCAN": 1.38, "PBEsol": 1.36, "LAK": 1.36, "PBEsol+SOC": 1.37}], "agreement": {"margin": 0.02, "all methods": {"on_each_member's_sign": {"agree": 4, "disagree": 0}, "on_each_pair's_order": {"agree": 6, "disagree": 0}}, "PBEsol against r²SCAN": {"on_each_member's_sign": {"agree": 4, "disagree": 0}, "on_each_pair's_order": {"agree": 6, "disagree": 0}, "mean_difference": -0.117, "mean_absolute_difference_as_percent_of_the_mean_size": 4.2, "mean_absolute_difference_in_changes_between_members_as_percent_of_their_mean_size": 7.7}, "LAK against r²SCAN": {"on_each_member's_sign": {"agree": 4, "disagree": 0}, "on_each_pair's_order": {"agree": 6, "disagree": 0}, "mean_difference": 0.0375, "mean_absolute_difference_as_percent_of_the_mean_size": 1.7, "mean_absolute_difference_in_changes_between_members_as_percent_of_their_mean_size": 2.9}, "PBEsol+SOC against r²SCAN": {"on_each_member's_sign": {"agree": 4, "disagree": 0}, "on_each_pair's_order": {"agree": 6, "disagree": 0}, "mean_difference": -0.005, "mean_absolute_difference_as_percent_of_the_mean_size": 0.9, "mean_absolute_difference_in_changes_between_members_as_percent_of_their_mean_size": 2.6}}}]}